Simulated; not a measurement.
{"formula": "Rb3ScNp2S6", "space_group": "C2/m", "property": "effective masses", "method": {"name": "r²SCAN+rVV10 without spin–orbit coupling or phonons, as the bare bands' conductivity masses, averaged over each edge's carriers at 300 K", "program": "The DFT code and BoltzTraP2 26.3.1", "known_error": "We have no test on magnets or on f bands, whose masses depend strongly on the functional."}, "notes": ["A carrier's mass is the harmonic mean over directions.", "The distance to the next band is the least at one k-point, among the states within 0.1 eV of the edge.", "A density-of-states mass is that of one band with both spins which would hold as many carriers.", "Spin–orbit coupling splits a degenerate valence top, and can make the holes' density-of-states mass lighter.", "The moments are held in their order, which a real crystal may have lost at 300 K. Another order, even of nearly the same energy, can halve or double a heavy mass.", "In reality an actinide's 5f bands are much changed by spin–orbit coupling and by correlation, which are left out, so the figures for any edge that is made of them are only a rough guide.", "Coordinates of k are in the reciprocal axes of the conventional cell.", "The remaining notes are on the crystal's structure and ground state.", "A partly filled 5f shell has several states in r²SCAN, and a calculation can end in one that is up to 0.1 eV per atom above the lowest, with another gap and another ranking of the magnetic orders.", "The ground state's moments on neptunium are the spins alone, without the orbital moments that spin–orbit coupling brings. The real moments on neptunium, and their order, may be quite different, or they may vanish.", "r²SCAN puts the filled 5f levels of neptunium too high and the empty ones too low, so the real gap may be much wider than r²SCAN's.", "With spin–orbit coupling a gap in r²SCAN+rVV10 is usually too narrow, so it needn't be nearer the real one than the gap without.", "r²SCAN+rVV10 can choose the wrong magnetic order, or give one to a crystal that really has none."], "caution": "Some of these results are doubtful; see the notes after them.", "structure": {"cell": {"a": 7.033, "b": 12.181, "c": 7.936, "beta": 107.21}, "sites": [["Rb", "2a", 0, 0, 0], ["Rb", "4g", 0, 0.3308, 0], ["Sc", "2d", 0, 0.5, 0.5], ["Np", "4h", 0, 0.1664, 0.5], ["S", "4i", 0.2492, 0, 0.6928], ["S", "8j", 0.2215, 0.3424, 0.6917]], "relaxed_in": "r²SCAN+rVV10", "starting_structure": "a calculated one from the Alexandria database"}, "values": {"electron_mass_mₑ": 0.44, "electron_masses_by_direction_mₑ": {"along b": 0.34, "at 2° from a": 0.37, "at 2° from the normal to the ab plane": 0.82}, "electron_density_of_states_mass_mₑ": 0.68, "effective_density_of_conduction_states_at_300_K_per_cm3": 1.4e+19, "conduction_bottom_at": "zone-boundary point k = (0, 1, 0)", "distance_to_the_next_conduction_band_of_its_spin_eV": 0.38, "distance_to_the_conduction_bottom_of_the_other_spin_eV": 0.31, "hole_mass_mₑ": 1.2, "hole_masses_by_direction_mₑ": {"along b": 0.85, "along a": 0.85, "normal to the ab plane": 19}, "hole_density_of_states_mass_mₑ": 1.7, "effective_density_of_valence_states_at_300_K_per_cm3": 5.6e+19, "valence_top_at": "Γ", "distance_to_the_next_valence_band_of_its_spin_eV": 0.0, "distance_to_the_valence_top_of_the_other_spin_eV": 2.07}, "ground_state": {"method": "r²SCAN+rVV10", "program": "dft", "energy_above_hull_meV_per_atom": 12, "magnetic_order": "ferromagnetic", "kind_of_order_is_decided_in_this_method": false}, "notes_on_the_results": {"notes": ["Spin–orbit coupling, which is left out, takes much of r²SCAN+rVV10's gap, so the real masses may be far from these, and even several times lighter.", "Two bands of one spin meet at the valence top, to within 5 meV.", "The gap of these bands, 0.50 eV, is well under HSE06's, 1.36, so their edges may be other states than the real ones, or have other shapes.", "The remaining notes are on the crystal's structure and ground state.", "The magnetic order is undecided, since the lowest states are too close to rank with confidence.", "The gap depends on the order: in r²SCAN+rVV10 and on the same k-points, another state, with opposed spins and no net moment, has a gap that is 0.12 eV wider."]}, "run_times": {"this_property": ["r²SCAN+rVV10 single point with band energies, 6 runs (12 atoms, 162 k-points, spin-polarised): from 5.3 min (bands at 55 k-points) to 8.6 min (bands at 295 k-points) on 16 vCPUs (Intel Xeon), summing to 43 min.", "BoltzTraP2, band interpolation and Boltzmann transport (12 atoms, 7 bands, 683 irreducible k-points): 45 s on 4 vCPUs (AMD EPYC).", "Together these used 11 vCPU-hours."]}}